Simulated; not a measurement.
{"title": "The residual resistivity of Ru (hcp) with P on sites of Ru, 6.2 for each 100 of all its sites", "composition, at.%": {"Ru": 93.8, "P": 6.2}, "the perfect crystal": "Ru (hcp), P6_3/mmc (194)", "series": ["The residual resistivity of Ru (hcp) with P on sites of Ru", "The residual resistivity of Ru (hcp) with defects, about 6 for each 100 of all the crystal's sites", "The residual resistivity of metals with P on sites of the host, about 6 for each 100 of all the crystal's sites"], "method": "The Kubo–Greenwood formula, summed by our own script on the levels and velocities of plane-wave PAW DFT in VASP 6.6.1, in r²SCAN, PBEsol and LDA, all on structures that PBEsol relaxed at 400 eV on 2×2×2 k-points. Each method has one self-consistent run on each cell, on 8 other inequivalent k-points, at 400 eV, with a Gaussian smearing of 0.1 eV and the PBE PAW datasets P and Ru. The runs have no spin, and no moments were tried. A periodic cell conducts perfectly by itself, so each one's conductivity, as a mean over directions, was summed with an added scattering rate η of 0.1 to 0.5 eV (a Lorentzian's half width), and fitted to 1/(ρ + aη) + cη. The result is the cells' mean ρ, and the extrapolation is our own. The atoms are at rest, so it leaves out phonons, as well as grain boundaries, surfaces, spin–orbit coupling and localisation beyond the cell.", "structures found by": "Three supercells of different shapes each had 192 Ru sites. In each, 12 random Ru atoms were replaced by P. Each cell was shaken and relaxed on the learned potential PET-MAD, and PBEsol then relaxed its atoms and its cell. The disorder is frozen in, and wasn't annealed. We didn't calculate whether the crystal would hold so much, or would hold it in this form, so a real film may instead have other defects, clusters or a second phase.", "our tests": "We compared about 680 of our results with about 3 defects for each 100 sites, in PBEsol, with the dilute limit by another method and program, which they needn't match exactly. In hosts with ample carriers, about 530 defects with no spin gave a median of 0.99 times that limit, with four fifths between 0.78 and 1.22 times, and all between 0.3 and 2.5. Another 70 weak scatterers, whose limit is under 5 µΩ·cm, gave 0.8 to 2.3 times, and 34 that were run with spin 0.2 to 1.9. In semimetals and other hosts with few carriers, 46 gave 0.1 to 3.3 times. That leaves out the cases that we call unresolved and ten whose guests lay in another place, and no larger amount was compared. The functionals share these errors, so their spread is no bound on them.", "lab check": "This method narrowly passed its lab check on crystals. r²SCAN (or PBEsol, for three with moments) was off by a factor of 1.32 on average, where our limit for passing is 1.35, against the measured residual resistivities of 21 crystals with 2 to 26% of vacancies or solutes. It gave 0.6 to 1.3 times the measured value, but 3.5 times for one nitride whose perfect crystal is unstable. It put in the right order all ten pairs that differ only in amount, and whose measured values differ by over 20%. None had interstitials or exchanged atoms, and none was of NiAl, TiN, Ru, Mo, Rh or Ir.", "results": {"r²SCAN": {"the residual resistivity, in µΩ·cm": 52.5, "the same from each cell alone, µΩ·cm": [52.1, 54.7, 50.8], "the same from η of 0.2 to 0.6 eV, µΩ·cm": 53.0, "the same for the perfect crystal, which should give zero, µΩ·cm": 0.3, "states at the Fermi level, per eV and atom": 0.77, "the perfect crystal's states there": 0.83}, "PBEsol": {"the residual resistivity, in µΩ·cm": 52.3, "the same from each cell alone, µΩ·cm": [52.0, 54.3, 50.5], "the same from η of 0.2 to 0.6 eV, µΩ·cm": 52.8, "the same for the perfect crystal, which should give zero, µΩ·cm": 0.3, "states at the Fermi level, per eV and atom": 0.8, "the perfect crystal's states there": 0.85}, "LDA": {"the residual resistivity, in µΩ·cm": 51.8, "the same from each cell alone, µΩ·cm": [51.5, 53.9, 50.1], "the same from η of 0.2 to 0.6 eV, µΩ·cm": 52.3, "the same for the perfect crystal, which should give zero, µΩ·cm": 0.3, "states at the Fermi level, per eV and atom": 0.8, "the perfect crystal's states there": 0.86}}, "the methods' range, as % of their mean": 1, "the resistivity over the number of defects for each 100 of all the sites, µΩ·cm": {"r²SCAN": 8.4, "PBEsol": 8.4, "LDA": 8.3}, "each element's rough share of the states at the Fermi level within the atoms' spheres, in r²SCAN, %": {"Ru": 99, "P": 1}, "the relaxed cells, in PBEsol": {"density, g/cm³": 12.2, "the perfect crystal's density, g/cm³": 12.7, "swelling over the perfect crystal with as many sites, % by volume (unsure by 0.5 points or more)": -0.5, "the largest principal strain of any cell against the perfect crystal, at equal volumes, % (unsure by up to 2 points)": 0.3, "rms move of the atoms from their sites, Å": 0.08, "shortest and typical distance from an atom of the first element to the nearest of the second, Å": {"P–P": [3.0, 3.71], "P–Ru": [2.39, 2.5], "Ru–Ru": [2.51, 2.6]}}, "the first cell": {"vectors, Å": [[5.388, -9.266, -8.459], [10.73, -0.027, 8.459], [-5.363, -9.277, 8.487]], "atoms, Å": [["P", 0.04, -12.29, 5.3], ["P", 5.34, -12.58, 1.21], ["P", 5.26, -10.82, -1.28], ["P", 4.04, -10.06, 9.53], ["P", 5.41, -6.12, -0.99], ["P", 9.5, -10.16, 1.29], ["P", 9.46, -8.33, -1.2], ["P", 2.72, -15.42, -1.08], ["P", 6.73, -3.88, 3.15], ["P", 1.35, -8.68, -1.06], ["P", 10.61, -6.01, 7.42], ["P", -1.34, -3.87, 3.21], ["Ru", 1.38, -14.68, 1.08], ["Ru", 2.7, -15.46, 3.18], ["Ru", 0.02, -12.37, 1.12], ["Ru", 1.34, -13.14, 3.22], ["Ru", 1.34, -13.15, 7.44], ["Ru", -1.36, -10.03, 5.31], ["Ru", -0.01, -10.85, 7.42], ["Ru", -2.67, -7.73, 5.3], ["Ru", -1.33, -8.49, 7.43], ["Ru", 2.7, -17.0, 1.1], ["Ru", 4.06, -17.8, 3.21], ["Ru", 4.04, -14.7, 5.33], ["Ru", 5.38, -15.44, 7.42], ["Ru", 2.7, -12.33, 1.09], ["Ru", 4.03, -13.16, 3.22], ["Ru", 2.7, -12.36, 5.31], ["Ru", 4.02, -13.17, 7.43], ["Ru", 1.33, -10.04, 1.09], ["Ru", 2.68, -10.81, 3.22], ["Ru", 1.36, -10.05, 5.32], ["Ru", 2.7, -10.84, 7.43], ["Ru", 1.34, -10.05, 9.54], ["Ru", 2.7, -10.82, 11.62], ["Ru", 0.02, -7.71, 1.11], ["Ru", 1.32, -8.49, 3.2], ["Ru", 0.01, -7.72, 5.32], ["Ru", 1.35, -8.51, 7.42], ["Ru", 0.01, -7.73, 9.54], ["Ru", 1.35, -8.52, 11.64], ["Ru", -1.34, -5.4, 5.3], ["Ru", 0.02, -6.16, 7.42], ["Ru", 4.03, -14.72, 1.06], ["Ru", 5.38, -15.45, 3.19], ["Ru", 2.73, -12.36, -3.16], ["Ru", 4.03, -13.09, -1.04], ["Ru", 6.73, -14.69, 5.31], ["Ru", 8.09, -15.47, 7.42], ["Ru", 6.73, -13.13, 3.18], ["Ru", 5.36, -12.38, 5.3], ["Ru", 6.72, -13.15, 7.41], ["Ru", 5.36, -12.42, 9.53], ["Ru", 6.7, -13.15, 11.64], ["Ru", 4.04, -10.01, -3.19], ["Ru", 3.94, -10.01, 1.15], ["Ru", 5.36, -10.83, 3.21], ["Ru", 4.02, -10.05, 5.34], ["Ru", 5.36, -10.83, 7.44], ["Ru", 5.36, -10.84, 11.64], ["Ru", 2.7, -7.72, -3.24], ["Ru", 4.0, -8.41, -1.06], ["Ru", 2.68, -7.78, 1.13], ["Ru", 4.04, -8.49, 3.23], ["Ru", 2.68, -7.74, 5.31], ["Ru", 4.04, -8.51, 7.43], ["Ru", 2.67, -7.72, 9.53], ["Ru", 4.02, -8.54, 11.64], ["Ru", 8.07, -17.02, 5.3], ["Ru", 9.4, -17.79, 7.42], ["Ru", 1.31, -5.4, 1.11], ["Ru", 2.68, -6.19, 3.19], ["Ru", 1.35, -5.38, 5.32], ["Ru", 2.66, -6.16, 7.41], ["Ru", 6.75, -14.69, 1.07], ["Ru", 8.07, -15.46, 3.19], ["Ru", 0.0, -3.1, 1.1], ["Ru", 1.4, -3.87, 3.19], ["Ru", 5.4, -12.37, -3.17], ["Ru", 6.71, -13.01, -0.96], ["Ru", 9.41, -14.7, 9.54], ["Ru", 0.02, -15.46, 3.21], ["Ru", 8.08, -12.37, 5.31], ["Ru", 9.41, -13.15, 7.43], ["Ru", 8.06, -12.38, 9.55], ["Ru", -1.31, -13.14, 3.24], ["Ru", 6.39, -10.41, 0.8], ["Ru", 8.04, -10.82, 3.18], ["Ru", 6.71, -10.06, 5.3], ["Ru", 8.07, -10.82, 7.41], ["Ru", 6.73, -10.05, 9.53], ["Ru", 8.05, -10.84, 11.66], ["Ru", 6.71, -10.06, 13.76], ["Ru", -2.68, -10.85, 7.44], ["Ru", 5.37, -7.72, -3.2], ["Ru", 6.58, -8.49, -1.06], ["Ru", 5.37, -7.79, 1.11], ["Ru", 6.73, -8.55, 3.17], ["Ru", 5.39, -7.74, 5.29], ["Ru", 6.74, -8.52, 7.41], ["Ru", 5.39, -7.74, 9.54], ["Ru", 6.73, -8.5, 11.65], ["Ru", 5.36, -7.75, 13.77], ["Ru", -4.03, -8.5, 7.42], ["Ru", 4.03, -5.48, -3.11], ["Ru", 4.02, -5.49, 0.99], ["Ru", 5.36, -6.19, 3.14], ["Ru", 4.03, -5.42, 5.31], ["Ru", 5.39, -6.18, 7.4], ["Ru", 4.03, -5.42, 9.51], ["Ru", 5.37, -6.21, 11.66], ["Ru", 9.41, -14.69, 5.31], ["Ru", 10.74, -15.48, 7.44], ["Ru", -2.68, -12.36, 5.31], ["Ru", 4.02, -3.88, -1.07], ["Ru", 2.69, -3.11, 1.06], ["Ru", 3.99, -3.91, 3.18], ["Ru", 2.7, -3.06, 5.34], ["Ru", 4.05, -3.85, 7.4], ["Ru", 8.18, -12.34, 1.08], ["Ru", 9.45, -13.16, 3.19], ["Ru", 1.36, -0.77, 1.06], ["Ru", 2.7, -1.56, 3.17], ["Ru", 6.77, -10.06, -3.14], ["Ru", 8.34, -10.47, -0.86], ["Ru", 0.03, -16.99, 1.08], ["Ru", 6.71, -8.52, -5.3], ["Ru", 10.76, -12.4, 5.32], ["Ru", 1.38, -13.1, -1.03], ["Ru", 10.77, -10.86, 3.21], ["Ru", 9.4, -10.06, 5.29], ["Ru", 10.74, -10.87, 7.43], ["Ru", 9.37, -10.07, 9.53], ["Ru", 0.0, -10.82, 3.21], ["Ru", 8.05, -7.73, -3.19], ["Ru", 8.12, -7.99, 0.96], ["Ru", 9.4, -8.51, 3.2], ["Ru", 8.07, -7.76, 5.29], ["Ru", 9.46, -8.48, 7.41], ["Ru", 8.06, -7.75, 9.53], ["Ru", -1.33, -8.49, 3.2], ["Ru", 1.35, -14.73, 5.32], ["Ru", 8.07, -6.26, -1.05], ["Ru", 6.72, -5.44, 1.05], ["Ru", 8.08, -6.26, 3.13], ["Ru", 6.73, -5.41, 5.27], ["Ru", 8.02, -6.21, 7.41], ["Ru", 6.7, -5.44, 9.52], ["Ru", 8.04, -6.21, 11.67], ["Ru", 12.12, -14.71, 5.34], ["Ru", 5.38, -3.14, 1.05], ["Ru", 5.4, -3.13, 5.24], ["Ru", 6.72, -3.87, 7.37], ["Ru", 10.77, -12.41, 1.06], ["Ru", 12.1, -13.18, 3.18], ["Ru", -1.31, -10.06, 9.54], ["Ru", 5.39, -1.56, 3.15], ["Ru", 9.44, -10.05, -3.2], ["Ru", 10.84, -10.86, -1.1], ["Ru", 12.11, -10.06, 5.31], ["Ru", 2.76, -10.8, -1.02], ["Ru", 10.77, -7.76, 1.05], ["Ru", 12.1, -8.54, 3.18], ["Ru", 10.79, -7.73, 5.31], ["Ru", 9.4, -5.48, 1.05], ["Ru", 10.74, -6.21, 3.19], ["Ru", 9.41, -5.44, 5.29], ["Ru", 9.39, -5.42, 9.52], ["Ru", 0.01, -6.16, 3.2], ["Ru", 2.68, -12.43, 9.55], ["Ru", 9.4, -3.92, 3.17], ["Ru", 8.07, -3.11, 5.28], ["Ru", 9.4, -3.84, 7.41], ["Ru", 8.06, -3.11, 9.52], ["Ru", 6.73, -0.79, 5.26], ["Ru", 8.08, -1.57, 7.4], ["Ru", 12.09, -10.06, 1.04], ["Ru", 13.44, -10.82, 3.17], ["Ru", 5.4, -17.01, 5.28], ["Ru", 12.1, -8.53, -1.07], ["Ru", 13.43, -7.74, 1.06], ["Ru", 4.06, -8.48, -5.32], ["Ru", 6.71, -14.71, 9.55], ["Ru", 13.43, -6.19, 3.17], ["Ru", 12.07, -5.42, 5.24], ["Ru", 2.39, -6.34, -1.05], ["Ru", 10.76, -3.1, 5.27], ["Ru", 1.33, -3.86, -1.05], ["Ru", 4.03, -10.07, 13.74], ["Ru", 10.75, -1.55, 7.41], ["Ru", 14.76, -10.06, 1.05], ["Ru", 5.4, -10.79, -5.26]]}, "run_times": ["relaxations with the learned potential PET-MAD, and not DFT, 4 runs (192 atoms): 36 to 77 s each on 4 vCPUs (AMD EPYC).", "PBEsol relaxation, in VASP, 5 runs (192 atoms): 956 to 4,000 s each on 32 vCPUs (AMD EPYC).", "r²SCAN single point with optical matrix elements, in VASP, 6 runs (192 atoms): 1,785 to 3,545 s each on 32 vCPUs (AMD EPYC, Intel Xeon).", "PBEsol single point with optical matrix elements, in VASP, 6 runs (192 atoms): 1,512 to 3,071 s each on 32 vCPUs (AMD EPYC, Intel Xeon).", "LDA single point with optical matrix elements, in VASP, 6 runs (192 atoms): 1,390 to 3,692 s each on 32 vCPUs (AMD EPYC, Intel Xeon)."]}